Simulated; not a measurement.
{"title": "A matched pair for the selective deposition of Ru: Ru(EtCp)(dmpd), with EtOH as the inhibitor, on TiN(100) and on Si₃N₄", "precursor": "Ru(EtCp)(dmpd) [(2,4-dimethylpentadienyl)(ethylcyclopentadienyl)ruthenium]", "inhibitor": "EtOH [ethanol]", "co-reactant": "H₂ [hydrogen]", "series": ["Selective deposition: each precursor, after EtOH [ethanol], on two surfaces. The first is bare TiN(100), and the second is amorphous Si₃N₄ with 4.3 NH₂ and 4.3 NH per nm²", "Selective deposition: Ru(EtCp)(dmpd) [(2,4-dimethylpentadienyl)(ethylcyclopentadienyl)ruthenium], after each inhibitor, on two surfaces. The first is bare TiN(100), and the second is amorphous Si₃N₄ with 4.3 NH₂ and 4.3 NH per nm²"], "method": "Plane-wave PAW DFT, on periodic slabs. Learned potentials quenched any glass and proposed the poses and paths, and r²SCAN+rVV10 refined the lowest, so it gives the structures, bond lengths and charges. The other functionals' energies are single points on those structures, with hybrids only where the slab has a gap. A lower pose or path may exist, and only a few sorts of first reaction were searched. On a layer those were up to three sorts at what is left of the surface, and one attack on the inhibitor.", "known_errors": "Such calculations failed our test of whether they predict a measured selectivity. A kinetic rule, which we fixed beforehand, turned their energies into a call of growth on one surface, on the other, or with no selectivity. It was right for 22 of 50 published cases (44%), where always saying “no selectivity” is right for 25. Of the 25 selective cases it got 6 and had 3 backwards, and it called 9 of the other 25 selective. Where all the functionals agreed it was right for 19 of 38. On 24 further cases it got 11, as does that same guess. This tests the slabs, the energies and that rule together, and says nothing of any one energy's accuracy. The simpler comparisons of rates that are given here weren't tested themselves, and neither they nor the methods' agreement should be read as a forecast of whether or where a film grows. Each surface is one small, ideal patch, which is taken to stay as it is. A rate is that of the most reactive site that was found, however scarce, so a face with few such sites can seem as reactive as one with many. Steps, grain boundaries, dirt, later reactions, the precursor's decomposition in the gas and the growth of nuclei are left out, so a ratio of first steps' rates isn't a film's selectivity. This method's transition states missed our check against measurements: r²SCAN+rVV10 put 18 of 19, mostly of small molecules on silicon and metals, lower against the gas than experiments do, and was off by 0.38 eV on average (76% of their mean size, or 3.7 decades in a rate at 250 °C), and rev-vdW-DF2 by 0.30 eV (59%). A second check judged r²SCAN+rVV10's mean errors by pass marks that we fixed beforehand. Its measurements are mostly of small molecules, and its desorptions mostly of weakly bound ones, near 200 K. The 55 free-energy barriers to desorption from metals were 22% off, mostly too high, which passes, but is no better than guessing one value for all (rev-vdW-DF2 was 30% off, mostly too low, and misses). Without Au and Ag r²SCAN+rVV10's error is 32%, which would miss. The 31 on bare oxides and graphite were 18% off, which passes (rev-vdW-DF2 was 29% off, and misses). The 20 prefactors of desorption were 1.5 decades off, mostly too high, which only just passes, but is no better than guessing one value for all. The 16 free-energy barriers to a first reaction on metals were 26% off, mostly too low, which misses (rev-vdW-DF2 was 26% off, mostly too low, and misses). The 14 free-energy barriers to a layer's decomposition on metals were 51% off, mostly too high, which misses, and is no better than guessing one value for all (rev-vdW-DF2 was 50% off, and misses). The worst was four times too high, in a perfect layer that left its fragments no free site, and 3 more layers gave no value. The 10 chances that a precursor reacts at a collision were 4.2 decades off, too high in 8, which misses, and is no better than guessing one value for all (rev-vdW-DF2 was 4.0 decades off, too high in 8, and misses). About half of those references are our estimates from the dose that saturates a face, whereas the calculation is for its best site. The 12 chances that H₂ or CH₄ reacts at a collision with a metal were 1.6 decades off, too high in 12, which passes (rev-vdW-DF2 was 1.0 decades off, too high in 10, and passes). The 43 full layers' densities were 27% off, which misses. On metals the outcome was right for 42 of 43 molecules that react on heating, and 18 of 27 that leave whole, which misses. Another 5 of its slowest cases hadn't ended. No rate was checked for a precursor of Mo, Ru or Hf, on a native oxide, or for any precursor on a layer. The Si₃N₄ slab isn't in its lowest form. The values here count from the slab as it was prepared, unless they say otherwise.", "definitions": "Energies are electronic ones, in eV, with no zero-point term. A binding energy, a top and a reaction energy count from the surface and the molecule apart, and are negative where they lie lower. A reaction's top is its highest saddle, or what stands in for one, and its products may lie higher still. Its barrier is that top above the whole molecule's bound state, as it's given. No barrier was searched between that state and the gas or a path's start, so the desorption barrier is taken as the binding's size. A reaction's values are those of the site where its path was followed, and its product may lie lower at another. A table of the fastest reaction's rates takes each method's own fastest at each temperature. But on a layer each reaction's way in from the gas was followed too, and gives the top where it's the harder step. A layer's loss counts from the intact layer, with any co-reactant apart. It's that of one of the better-held molecules, so a weaker one may go sooner, and the last ones later. A method that has no value for it is given r²SCAN+rVV10's in the fates. Those and the uptakes are a freshly dosed layer's, before any co-reactant. A star marks what is bound to the surface, and ·H a molecule or ligand that has taken up a hydrogen.", "rates": {"about": "Rates are by transition-state theory, from each named method's energies on r²SCAN+rVV10's structures, with a value for each temperature. The spread is the range of the methods' logarithms. rev-vdW-DF2 and optB88-vdW are close kin, so their agreement shows little. Gases are ideal, with their translation, rigid rotation, symmetry number and spin. Calculated vibrations are r²SCAN+rVV10's harmonic ones, of the whole molecule and of the surface's light atoms that it engages. A small imaginary one counts as real, and any under 50 cm⁻¹ is raised to that. Estimated vibrations come from a rule of ours, which turns a gas's rigid motions into soft vibrations and is fitted to calculated ones, so their prefactors are only typical ones. On 919 calculated states, most of them outside that fit, it misses the free energy's thermal part by 12% on average (about 13-fold in a rate at 280 °C), and by far more with bulky ligands, so it's shifted to match a like calculated state where there is one. For a bulky precursor that is bonded or reacting on an insulator's layer, that shift instead comes from fits of ours to how tightly its structure is held, made on about 4,000 calculated states. With each face left out in turn, they miss those states' thermal part by 5% on average (about threefold in a rate at 250 °C). They're less sure in the most crowded states, and at a top that is no saddle. On a conductor's layer the same fits are used, and are less sure, since they were made on insulators. They're corrected there by half of their mean miss on the clean face, for that precursor or else for others. Every site is taken to cover 0.2 nm², to match the calculated one, to ignore its neighbours and to trap each molecule that strikes it while it's empty. Desorption follows from that by detailed balance. “At once” marks a constant over kT/h, about 10¹³ s⁻¹, where this theory fails and no spread is given. A reaction's rate is how fast an unreacted site is converted for good, if that were its only reaction. A product can fall back until its by-product leaves, or until a further step uses it up, which is assumed to take a second. Only the time that a site spends unreacted is counted, so a rate can exceed that step's. A layer's group that leaves as a molecule counts as lost only once it's in the gas. An H atom that splits off an arriving molecule on a metal is assumed not to return. The rate includes the wait for a molecule, so it can't exceed the collisions, and methods that all reach that limit may still differ on the barrier. Tunnelling, other conformers and a weakly bound molecule's free gliding are left out, so the spread isn't the whole error. These are single steps on an ideal face, and not rates of growth.", "celsius": [150, 250, 350], "pressures_Pa": {"precursor": 10, "inhibitor": 100, "co-reactant": 100}}, "surfaces": {"TiN(100)": {"is": "bare TiN(100)", "work_function_eV": {"r²SCAN+rVV10": 2.79}}, "Si₃N₄": {"is": "amorphous Si₃N₄ with 4.3 NH₂ and 4.3 NH per nm²", "note": "This is one patch of 1.2 nm² of one glass, whose sites differ from each other and from other patches'. Its top has tetrahedra that share an edge, which may be unusually reactive.", "slab's_band_edges_from_the_vacuum_eV": {"r²SCAN+rVV10": {"highest_filled": -4.53, "lowest_empty": -0.76}, "HSE06-D3(BJ)": {"highest_filled": -5.15, "lowest_empty": -0.75}}}}, "precursor_on_the_clean_surfaces": {"TiN(100)": {"cell": "1.16 nm², 104 atoms before the gas, 3×3 k-points and 510 eV", "whole_molecule": {"held_by": "no bond or hydrogen bond, going by distances", "shortest_distances_Å": {"its H to the face's Ti": 2.2}, "bader_charge_of_the_bound_molecule_e": -0.08, "binding_energy_eV": {"r²SCAN+rVV10": -1.18, "rev-vdW-DF2": -0.95, "optB88-vdW": -1.2, "spread": "0.25 eV (21%)"}, "vibrations": "calculated", "desorption": {"log10_prefactor_per_second_at_250_C": 17.9, "log10_rate_constant_per_second": {"r²SCAN+rVV10": [7.4, 9.0], "rev-vdW-DF2": [7.6, 9.6, 10.9], "optB88-vdW": [4.7, 7.3, 8.9]}}}, "fastest_reaction_by_r²SCAN+rVV10_at_250_C": {"equation": "Ru(EtCp)(dmpd) → Ru(EtCp)* + dmpd*", "doubts": ["Some of these results are doubtful; see the notes after them."], "sort": "scission of its Ru–dmpd bond", "lengths_at_its_top_Å": {"Ru–C, parting": 4.51}, "bader_charge_of_the_gas's_atoms_at_its_end_e": -1.0, "reaction_energy_eV": {"r²SCAN+rVV10": -1.68, "rev-vdW-DF2": -1.23, "optB88-vdW": -1.62, "spread": "0.45 eV (27%)"}, "vibrations": "calculated", "log10_prefactor_per_second_at_250_C": 12.5, "notes_on_the_results": {"doubts": ["One of its bonds parts where no saddle was located, so its saddle is that of another stage.", "On its path the molecule comes near its periodic image, so the values include that contact.", "Its reaction energy is that of a lower form of the product, to which no way was calculated."]}}, "other_reactions": [{"equation": "Ru(EtCp)(dmpd) → C₁₄H₁₉Ru* + H*, by C–H scission, with the H going to the face's N", "r²SCAN+rVV10": {"reaction_energy_eV": -0.44}, "notes_on_the_results": {"doubts": ["At 250 °C its product mostly falls back."]}}, {"equation": "Ru(EtCp)(dmpd) → Ru(dmpd)* + EtCp*", "doubts": ["Some of these results are doubtful; see the notes after them."], "r²SCAN+rVV10": {"reaction_energy_eV": -2.13}, "notes_on_the_results": {"doubts": ["Another proposed path, which might be lower, came to nothing in DFT.", "On its path the molecule comes near its periodic image, so the values include that contact.", "Its reaction energy is that of a lower form of the product, to which no way was calculated."]}}, {"equation": "Ru(EtCp)(dmpd) → C₁₄H₁₉Ru* + H*, by C–H scission, on the face's metal atoms", "r²SCAN+rVV10": {"reaction_energy_eV": -0.71}}]}, "Si₃N₄": {"cell": "1.16 nm², 105 atoms before the gas, 1×1 k-points and 510 eV", "whole_molecule": {"held_by": "no bond or hydrogen bond, going by distances", "shortest_distances_Å": {"its C to the face's H": 2.32}, "bader_charge_of_the_bound_molecule_e": 0.0, "binding_energy_eV": {"r²SCAN+rVV10": -0.96, "rev-vdW-DF2": -0.83, "optB88-vdW": -1.12, "HSE06-D3(BJ)": -1.09, "ωB97M-V": -1.1, "spread": "0.29 eV (30%)"}, "vibrations": "calculated", "desorption": {"log10_prefactor_per_second_at_250_C": 18.1, "log10_rate_constant_per_second": {"r²SCAN+rVV10": [7.9, 9.9, 11.2], "rev-vdW-DF2": [9.5, 11.2, 12.3], "optB88-vdW": [6.1, 8.4, 9.9], "HSE06-D3(BJ)": [6.4, 8.7, 10.2], "ωB97M-V": [6.4, 8.6, 10.1], "spread": [3.4, 2.8, 2.4]}}}, "fastest_reaction_by_r²SCAN+rVV10_at_250_C": {"equation": "N–H* + Ru(EtCp)(dmpd) → N–Ru(EtCp)* + Hdmpd", "doubts": ["Its rate, and any one energy for its whole equation, let the by-product leave as the product takes its settled form, which has more bonds to the face. No barrier to that was searched for, so the rate is an upper limit.", "Some of these results are doubtful; see the notes after them."], "sort": "exchange of its dmpd with the face's N–H", "lengths_at_its_top_Å": {"N–H, parting": 1.01, "H–C, forming": 2.37, "Ru–N, forming": 3.11}, "vibrations": "calculated", "log10_prefactor_per_second_at_250_C": 13.5, "notes_on_the_results": {"doubts": ["Its saddle is very loose, or another motion's.", "On its path the molecule comes near its periodic image, so the values include that contact."]}}, "other_reactions": [{"equation": "N–H* + Ru(EtCp)(dmpd) → N–Ru(dmpd)* + EtCpH", "doubts": ["Some of these results are doubtful; see the notes after them."], "r²SCAN+rVV10": {"the_same_with_the_product_settled_to_a_lower_form_which_the_rates_do_not_use_eV": 1.32}, "notes_on_the_results": {"doubts": ["On its path the molecule comes near its periodic image, so the values include that contact."]}}]}}, "inhibitor_on_the_clean_surfaces": {"TiN(100)": {"cell": "1.16 nm², 104 atoms before the gas, 3×3 k-points and 540 eV", "whole_molecule": {"held_by": "1 bond between its O and the face's Ti and 1 hydrogen bond between its H and the face's N", "shortest_distances_Å": {"its O to the face's Ti": 2.28, "its H to the face's N": 2.18}, "bader_charge_of_the_bound_molecule_e": -0.03, "binding_energy_eV": {"r²SCAN+rVV10": -0.9, "rev-vdW-DF2": -0.77, "optB88-vdW": -0.86, "spread": "0.13 eV (14%)"}, "vibrations": "calculated", "desorption": {"log10_prefactor_per_second_at_250_C": 16.7, "log10_rate_constant_per_second": {"r²SCAN+rVV10": [7.2, 9.0, 10.2], "rev-vdW-DF2": [8.7, 10.2, 11.2], "optB88-vdW": [7.6, 9.4, 10.5], "spread": [1.5, 1.2, 1.0]}}}, "fastest_reaction_by_r²SCAN+rVV10_at_250_C": {"equation": "EtOH → OEt* + H*, by O–H scission, with the H going to the face's N", "doubts": ["Some of these results are doubtful; see the notes after them."], "sort": "scission of its O–H bond at the face's N", "lengths_at_its_top_Å": {"O–H, parting": 1.27, "H–N, forming": 1.26}, "bader_charge_of_the_gas's_atoms_at_its_end_e": -0.27, "vibrations": "calculated", "log10_prefactor_per_second_at_250_C": 12.6, "notes_on_the_results": {"doubts": ["By r²SCAN+rVV10 at 250 °C its H could return within a second, so its rate holds only if that H is carried off."]}}, "other_reactions": [{"equation": "EtOH → C₂H₅O* + H*, by C–H scission, with the H going to the face's N", "notes_on_the_results": {"doubts": ["At 250 °C its product mostly falls back."]}}, {"equation": "EtOH → C₂H₅O* + H*, by C–H scission, on the face's metal atoms"}]}, "Si₃N₄": {"cell": "1.16 nm², 105 atoms before the gas, 1×1 k-points and 540 eV", "whole_molecule": {"held_by": "1 hydrogen bond between its H and the face's N and 2 hydrogen bonds between its O and the face's H", "shortest_distances_Å": {"its H to the face's N": 1.91, "its O to the face's H": 2.01}, "bader_charge_of_the_bound_molecule_e": -0.04, "binding_energy_eV": {"r²SCAN+rVV10": -0.88, "rev-vdW-DF2": -0.81, "optB88-vdW": -0.9, "HSE06-D3(BJ)": -0.88, "ωB97M-V": -0.84, "spread": "0.09 eV (10%)"}, "vibrations": "calculated", "desorption": {"log10_prefactor_per_second_at_250_C": 16.6, "log10_rate_constant_per_second": {"r²SCAN+rVV10": [7.3, 9.1, 10.3], "rev-vdW-DF2": [8.1, 9.7, 10.8], "optB88-vdW": [7.1, 8.9, 10.1], "HSE06-D3(BJ)": [7.4, 9.1, 10.3], "ωB97M-V": [7.8, 9.5, 10.6], "spread": [1.0, 0.8, 0.7]}}}, "fastest_reaction_by_r²SCAN+rVV10_at_250_C": {"equation": "EtOH → OEt* + H*, by O–H scission, opening one of the face's Si–N bonds", "doubts": ["Some of these results are doubtful; see the notes after them."], "sort": "scission of its O–H bond", "lengths_at_its_top_Å": {"O–H, parting": 1.87, "N–Si, parting": 1.9, "H–N, forming": 1.02, "O–Si, forming": 2.41}, "bader_charge_of_the_gas's_atoms_at_its_end_e": -0.49, "vibrations": "calculated", "log10_prefactor_per_second_at_250_C": 11.8, "notes_on_the_results": {"doubts": ["Its reaction energy is that of a lower form of the product, to which no way was calculated."]}}, "other_reactions": [{"equation": "NH₂* + EtOH → OEt* + NH₃", "r²SCAN+rVV10": {"reaction_energy_with_the_by_product_in_the_gas_eV": -0.73}}]}}, "inhibitor_layers": {"TiN(100)": {"form": "a layer of C₂H₅O from EtOH, held by O–Ti bonds (EtOH → C₂H₅O* + ½ H₂)", "molecules_in_the_cell": 12, "molecules_per_nm2": 6.7, "bonds_to_the_face": {"O–Ti": {"for_each_molecule": 1.0, "mean_Å": 1.82}}, "share_of_the_face_hidden_from_above": 0.98, "widest_opening_from_above_Å": 0.5, "widest_opening_with_one_missing_Å": 2.6, "energy_of_adding_the_first_eV": {"r²SCAN+rVV10": -1.43, "rev-vdW-DF2": -1.22, "optB88-vdW": -1.38, "spread": "0.21 eV (15%)"}, "loss_by_heat": {"equation": "C₂H₅O* → C₂H₅* + O*", "doubts": ["Some of these results are doubtful; see the notes after them."], "reaction_energy_eV": {"r²SCAN+rVV10": 0.72, "rev-vdW-DF2": 0.97, "optB88-vdW": 0.84, "spread": "0.25 eV (35%)"}, "vibrations": "calculated and estimated", "log10_rate_of_crossing_its_top_per_molecule_per_second": {"r²SCAN+rVV10": [-9.0, -4.7, -1.7], "rev-vdW-DF2": [-9.2, -4.8, -1.8], "optB88-vdW": [-8.1, -3.9, -1.1], "spread": [1.1, 0.9, 0.7]}, "notes_on_the_results": {"doubts": ["By r²SCAN+rVV10 at 250 °C its product mostly falls back, so its rate of crossing is an upper limit on its decomposing by this path.", "In C₂H₅O* → C₂H₅* + O* nothing was followed to the gas. Its products lie where the path ended, which may be far above their lowest places. So the molecule may decompose nearly as fast as it crosses that top."]}}, "loss_by_H₂": {"equation": "C₂H₅O* + H₂ → EtOH + H*", "note": "In r²SCAN+rVV10 its top is crossed far faster than this, and the rate is set by the escape of what leaves.", "reaction_energy_with_the_by_product_adsorbed_eV": {"r²SCAN+rVV10": 0.4, "rev-vdW-DF2": 0.48, "optB88-vdW": 0.53, "spread": "0.13 eV (32%)"}, "reaction_energy_with_the_by_product_in_the_gas_eV": {"r²SCAN+rVV10": 2.13, "rev-vdW-DF2": 2.01, "optB88-vdW": 2.23, "spread": "0.22 eV (10%)"}, "vibrations": "calculated", "log10_rate_per_molecule_per_second": {"rev-vdW-DF2": [-15.9, -11.3, -8.1], "optB88-vdW": [-18.5, -13.4, -9.9]}}}, "Si₃N₄": {"form": "a layer of C₂H₅O and H from EtOH, held by O–Si bonds, in which each molecule has opened one of the face's own bonds (EtOH → C₂H₅O* + H*)", "doubts": ["Some of these results are doubtful; see the notes after them."], "molecules_in_the_cell": 2, "molecules_per_nm2": 1.7, "height_Å": 3.8, "bonds_to_the_face": {"O–Si": {"for_each_molecule": 1.0, "mean_Å": 1.65}}, "share_of_the_face_hidden_from_above": 0.34, "widest_opening_from_above_Å": 6.7, "widest_opening_with_one_missing_Å": 8.9, "face's_protons_left_in_the_cell": {"N–H": 17}, "energy_of_adding_the_first_eV": {"r²SCAN+rVV10": -1.98, "rev-vdW-DF2": -1.71, "optB88-vdW": -1.88, "HSE06-D3(BJ)": -1.9, "ωB97M-V": -1.98, "spread": "0.27 eV (14%)"}, "notes_on_the_results": {"doubts": ["By r²SCAN+rVV10 this form wouldn't be taken up in 100 s at 100 Pa and then stay for a second, between 100 and 300 °C, so the layer may not form.", "The layer that we call full hides 34% of the face, not counting the face's own groups, and has an opening 6.7 Å wide. One more molecule can be added, and only our criterion on its energy stops the layer there."]}}}, "precursor_on_a_full_layer": {"TiN(100)": {"cell": "1.78 nm², with 256 atoms in the slab and its layer, 2×2 k-points and a cutoff of 540 eV", "not_searched": ["The clean face's reaction Ru(EtCp)(dmpd) → C₁₄H₁₉Ru* + H*, by C–H scission, on the face's metal atoms wasn't searched here.", "The clean face's reaction Ru(EtCp)(dmpd) → C₁₄H₁₉Ru* + H*, by C–H scission, with the H going to the face's N wasn't searched here."], "whole_molecule": {"held_by": "no bond or hydrogen bond, going by distances", "shortest_distances_Å": {"its H to an inhibitor's H": 2.22}, "height_of_its_Ru_above_the_undisturbed_layer's_highest_heavy_atom_Å": 4.1, "bader_charge_of_the_bound_molecule_e": 0.0, "binding_energy_eV": {"r²SCAN+rVV10": -0.55, "rev-vdW-DF2": -0.48, "optB88-vdW": -0.74, "spread": "0.26 eV (47%)"}, "vibrations": "estimated", "desorption": {"log10_rate_constant_per_second": {"r²SCAN+rVV10": ["at once", "at once", "at once"], "rev-vdW-DF2": ["at once", "at once", "at once"], "optB88-vdW": [11.5, 12.9, "at once"]}}}}, "Si₃N₄": "It wasn't calculated, since this layer isn't shown to stay at any of these temperatures, by any of the methods."}, "precursor_on_a_layer_with_one_molecule_missing": {"TiN(100)": {"cell": "1.78 nm², with 248 atoms in the slab and its layer, 2×2 k-points and a cutoff of 540 eV", "not_searched": ["The clean face's reaction Ru(EtCp)(dmpd) → C₁₄H₁₉Ru* + H*, by C–H scission, on the face's metal atoms wasn't searched here.", "The clean face's reaction Ru(EtCp)(dmpd) → C₁₄H₁₉Ru* + H*, by C–H scission, with the H going to the face's N wasn't searched here."], "whole_molecule": {"held_by": "no bond or hydrogen bond, going by distances", "shortest_distances_Å": {"its Ru to an inhibitor's H": 3.11}, "height_of_its_Ru_above_the_undisturbed_layer's_highest_heavy_atom_Å": 2.6, "bader_charge_of_the_bound_molecule_e": 0.02, "binding_energy_eV": {"r²SCAN+rVV10": -0.71, "rev-vdW-DF2": -0.61, "optB88-vdW": -0.91, "spread": "0.30 eV (42%)"}, "vibrations": "estimated", "desorption": {"log10_rate_constant_per_second": {"r²SCAN+rVV10": [11.7, "at once", "at once"], "rev-vdW-DF2": ["at once", "at once", "at once"], "optB88-vdW": [9.4, 11.2, 12.4]}}}}, "Si₃N₄": "It wasn't calculated, since this layer isn't shown to stay at any of these temperatures, by any of the methods."}, "comparison": {"about": "These are calculated steps on ideal slabs, and no forecast of whether or where a film grows, even where the methods agree. A rule that we built on such steps called 22 of 50 published cases of selective deposition rightly (44%), where always saying “no selectivity” gets 25. What follows comes from the same states as the rates above. The precursor's uptake is how often an empty site gains it for at least a second. Where the bound molecule stays that long, every collision is assumed to count, less any that a calculated saddle before that state turns back. Otherwise it's the collisions times the chance of its likeliest reaction that leaves its central atom there. It has a range where a product can fall back or carry that atom off, or where the whole molecule, if it ignored its neighbours, would fill most sites but leaves within a second, as the further step that uses that state up takes a second or no time. Where r²SCAN+rVV10 has a by-product leave within that second, its calculated exit is the further step, and gives no range. By our own criterion the inhibitor stays where a lone molecule takes the layer's form within 100 s at 100 Pa, and then can't return to the gas within a second. A form that loses an H to a metal, or an acidic one to a bare metallic nitride's N or a metal's adsorbed O (whose hop to the metal is assumed), stays instead unless it's over 0.2 eV uphill in free energy, with that H adsorbed or gone as H₂ at 0.1 Pa, and always where we lack the H's energy. The layer is then taken to be complete, unless heat removes one of its molecules, or takes one over the top of a scission on a metal (other than a β hydrogen's), within a second, which may only thin it, and the precursor then has no rate. Nor has it where a form that wouldn't last crosses such a top, or loses one of two fragments other than H, sooner than it returns to the gas. Otherwise, where no form stays the surface is taken to be clean, though a few molecules may still break there, and where only another form does, whose layer wasn't calculated, the precursor has no rate. A layer is full by our own cut-off on what a further molecule gains, and a missing molecule's site is as it was before the inhibitor came. Further bonds, cross-links and reactions of a molecule's leftover ligands are left out, and only a few sorts of loss were searched. A form that has given off a by-product is assumed not to return, though on a hydroxylated oxide it might, by taking a neighbouring OH's proton.", "the_inhibitor's_fate": {"TiN(100)": {"r²SCAN+rVV10": ["stays", "stays", "stays"], "rev-vdW-DF2": ["stays", "stays", "stays"], "optB88-vdW": ["stays", "stays", "stays"]}, "Si₃N₄": {"r²SCAN+rVV10": ["doesn't stay by the paths that were found", "doesn't stay by the paths that were found", "doesn't stay by the paths that were found"], "rev-vdW-DF2": ["doesn't stay by the paths that were found", "doesn't stay by the paths that were found", "doesn't stay by the paths that were found"], "optB88-vdW": ["doesn't stay by the paths that were found", "doesn't stay by the paths that were found", "doesn't stay by the paths that were found"], "HSE06-D3(BJ)": ["doesn't stay by the paths that were found", "doesn't stay by the paths that were found", "doesn't stay by the paths that were found"], "ωB97M-V": ["doesn't stay by the paths that were found", "doesn't stay by the paths that were found", "doesn't stay by the paths that were found"]}}, "log10_of_the_precursor's_uptake_on_TiN(100)_over_that_on_Si₃N₄": {"without the inhibitor": {"r²SCAN+rVV10": ["4.3 to 6.9", "2.3 to 4.5", "1.5 to 3.3"], "rev-vdW-DF2": ["0.5 to 3.8", "0.0 to 2.6", "-0.3 to 2.1"], "optB88-vdW": [2.3, 0.8, 0.0], "spread": [4.6, 3.7, 3.3]}}, "at_250_C": {"the inhibitor": "By r²SCAN+rVV10, on TiN(100) the inhibitor stays, and on Si₃N₄ it doesn't stay by the paths that were found. On TiN(100) the layer's form lasts only if the H that it loses is carried off. On Si₃N₄ the inhibitor would react in about 10^3.8 s, so a longer dose or a slightly lower barrier would leave some of it. ", "without the inhibitor": "By r²SCAN+rVV10, on TiN(100) the precursor is taken up by reacting (Ru(EtCp)(dmpd) → Ru(EtCp)* + dmpd*), at about 10^-3 s⁻¹, or at about 10^0 s⁻¹ if the product of another path (Ru(EtCp)(dmpd) → C₁₄H₁₉Ru* + H*, by C–H scission, with the H going to the face's N), which can fall back, is used up at once. On TiN(100) part of that reaction's way has no calculated top, so the rate may be too high. On Si₃N₄ the precursor is taken up by reacting (N–H* + Ru(EtCp)(dmpd) → N–Ru(EtCp)* + Hdmpd), at about 10^-5 s⁻¹. On Si₃N₄ part of that reaction's way has no calculated top, so the rate may be too high. On Si₃N₄ that reaction may have an easier way than the one that is given, so the rate may be too low. Its calculated uptake is at least tenfold faster on TiN(100) by r²SCAN+rVV10, but left undecided between the two by rev-vdW-DF2, but within tenfold on the two by optB88-vdW."}}, "run_times": {"about": "Measured hours of all the calculations that this pair draws on, most of which other records share. A card is a GPU.", "programs": ["dft", "dft", "PET-MAD-S 1.6.0", "dft-python", "simple-dftd3 1.7"], "r²SCAN+rVV10": {"core_hours": 2746.64, "card_hours": 1.51}, "rev-vdW-DF2": {"core_hours": 250.71}, "optB88-vdW": {"core_hours": 282.85}, "HSE06-D3(BJ)": {"core_hours": 4.56, "card_hours": 0.11}, "ωB97M-V": {"core_hours": 12.86, "card_hours": 0.24}, "searches, and other runs": {"core_hours": 1123.14, "card_hours": 0.29}}}